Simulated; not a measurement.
{"formula": "Ag2InF6", "space_group": "P4_2/mnm", "property": "phonon spectrum", "method": {"name": "harmonic phonons by finite displacements in r²SCAN", "program": "Our DFT code for the forces and phonopy 4.13 for the interpolation, with our own scripts for the force constants and sums", "known_error": "In our tests of r²SCAN, 11 of 136 crystals with a measured structure had an imaginary mode, and in 7 crystals whose lowest mode was at 20i to 73i cm⁻¹, VASP's lay within 9 cm⁻¹ of it."}, "notes": ["The force constants are from frozen waves at 6 distinct wavevectors, on a superlattice that is at least 10 Å across. The softest waves were calculated again with more k-points.", "The electrons are smeared by 0.15 eV, which weakens any anomaly that comes from the Fermi surface.", "The zone's boundary is listed only where a wave doubles the cell.", "The k-points can move a metal's low modes far: in our tests a denser mesh raised one by half in one metal, and made a large imaginary one real in another.", "The spectrum is that of this magnetic state, and weak moments that the real metal lacks could hide an instability.", "A negative frequency is an imaginary one.", "The remaining notes are on the crystal's structure and ground state.", "Without a U, r²SCAN can turn an insulating oxide or halide with moments into a metal.", "r²SCAN can give a metal moments that are too large, or that the real one lacks, and can choose the wrong order."], "caution": "Some of these results are doubtful; see the notes after them.", "values": {"has_imaginary_modes": null, "most_imaginary_frequency_cm-1": null, "most_imaginary_at": null, "highest_frequency_cm-1": null, "optical_frequencies_at_gamma_cm-1": null, "frequencies_at_zone_boundary_cm-1": null, "dispersion_cm-1": null, "density_of_states": null, "mean_frequency_cm-1": null, "zero_point_energy_meV_per_atom": null, "vibrational_entropy_J_per_K_mol_atoms": null, "isochoric_heat_capacity_J_per_K_mol_atoms": null}, "structure": {"cell": {"a": 5.043, "c": 10.711}, "sites": [["Ag", "4e", 0, 0, 0.3343], ["In", "2a", 0, 0, 0], ["F", "4f", 0.2874, 0.2874, 0], ["F", "8j", 0.308, 0.308, 0.3498]], "relaxed_in": "r²SCAN", "starting_structure": "a calculated one from the Alexandria database"}, "ground_state": {"method": "r²SCAN", "program": "our DFT code", "energy_above_hull_meV_per_atom": 27, "magnetic_order": "ferromagnetic"}, "notes_on_the_results": {"notes": ["There are imaginary modes at 1 of the 6 wavevectors that were calculated. The lowest calculated mode is 13i cm⁻¹ at Γ. It has 60% of its kinetic energy on Ag and 40% on F. F moves furthest. So in r²SCAN the crystal would distort at 0 K, but that functional can invent such a mode in a magnetic metal. In our test it gave a stable ferromagnet (hcp Co) a mode of about 250i cm⁻¹ in two codes, where PBEsol has a real one at 266 cm⁻¹. Only one calculated wavevector has an imaginary mode, and a large one, as in that test. So it may well be invented, and no number here counts as a value. The interpolation between the waves goes down to 30i cm⁻¹, which may be its own error.", "The sums over the modes don't count as values, since they need every mode to be real. With every imaginary mode, which is 1.0% of all, taken as a real one of the same size, the sums over the zone give a mean frequency of 201 cm⁻¹, a zero-point energy of 37.3 meV per atom, and at 298 K an entropy of 33.6 and a heat capacity of 22.5 J/(K·mol of atoms). The lowest gap in the spectrum runs from 435 to 442 cm⁻¹.", "It's calculated as a metal, without LO–TO splitting, so if the real crystal has a gap, the top of each band of modes may be too low.", "The forces are those of its calculated ferromagnetic order at 0 K.", "The dispersion's lines are in the reciprocal axes of the conventional cell, and run from Γ up to the wave that doubles the primitive cell. A point with * is interpolated, which is least sure for the lowest branches, and can make a real mode imaginary. A mode with * that lies below the lowest calculated one may be the interpolation's own error. Here the interpolation may well make the lowest modes too soft."]}, "run_times": {"this_property": ["Our DFT code, r²SCAN single point (18 atoms, 144 k-points, spin-polarised): 38 s on 4 vCPUs (AMD EPYC).", "Our DFT code, r²SCAN single point, 83 runs (spin-polarised): from 28 s (18 atoms, 512 k-points) to 6.9 min (36 atoms, 256 k-points) on 16 vCPUs, summing to 3.9 h.", "phonopy, phonon spectrum and thermal properties from given force constants (18 atoms): 2 s on 4 vCPUs (Intel Xeon).", "phonopy, phonon density of states from given force constants (18 atoms): 1 s on 4 vCPUs (Intel Xeon).", "phonopy, phonon dispersion from given force constants (18 atoms): 1 s on 4 vCPUs (Intel Xeon).", "Together these used 62 vCPU-hours."]}}